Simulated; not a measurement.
{"kind": "a ferroelectric domain wall in a random alloy", "material": "Al₀.₆₆₇Ga₀.₃₃₃N", "phase": "wurtzite (P6₃mc), whose non-polar parent has flat hexagonal layers. That phase is assumed, and needn't be the stable one, nor switch in practice", "condition": "on its own relaxed lattice", "wall": "180° wall on (10-10), the zigzag inversion boundary IDB*", "method": "Plane-wave PAW DFT at 0 K, with no applied field and no zero-point energy, in the DFT code, whose builds are named with the runs below. The main method is r²SCAN+rVV10, on whose forces the structures were relaxed. The periodic cell has 216 sites and two walls, and is 24 Å long. It holds one random arrangement (number 2), with the guests spread evenly over the planes, and its lattice is the single domain's, relaxed in the host's shape. The wall's energy is the mean of four walls, from two cells in which the domains have changed places, so that the alloy's local preference for either domain cancels. One wall was then put at four places, 2.7 Å apart, which climbing elastic bands join, with the wall held flat, so that all the rows of atoms in one plane reverse together. A wall that moves row by row meets lower barriers. The learned potential PET-MAD proposed starts and steps. It relaxed 6 shaken copies of each single domain, 11 of each place of the wall and several starting paths for each band, and DFT tried the lowest. A copy of a single domain in which a row had reversed wasn't counted, though in a rich alloy one can be lower. The values in r²SCAN, PBEsol, LDA and HSE06 are single points on the main method's structures, stretched as each one's lattice of the pure host is, which tend to agree better than separate relaxations would. In a rich alloy the pure host's stretch leaves the other methods under stress. The DFT code's energies are on a shifted 2×2×1 k-mesh, at a cutoff of 540 eV (510 in HSE06). Its search for lower electronic states was on for each of those points, which were closed shells, without spin.", "numerical_checks": "One arrangement in a small cell is only a sample. Along one series of AlScN the wall's energy strayed from a smooth trend by up to about 20%. Barriers hold only for the cell that is named, since in AlN eight lone defects' effects on one changed by 100% of their mean size, on average, in a cell of twice the area.", "series": ["The 180° wall on (10-10), the zigzag inversion boundary IDB*, in AlN alloyed with Ga, in arrangement 2, changing the share of its Al that is replaced", "The 180° wall on (10-10), the zigzag inversion boundary IDB*, in AlN with about 33% of its Al replaced, in arrangement 2, changing the guests"], "lab_check": "No measured barrier or binding energy was found, nor any directly measured wall energy, so those are unchecked. The main method met five of six marks on walls' structure and gap, which were set beforehand. At GaN's (10-10) wall one domain's Ga layers lie 7.5 pm along c from the other's N layers, against a measured 8 ± 1 (7% less), and the wall expands by 4.7 pm, against 0 ± 4, which is the miss (1.7% of the planes' spacing; Labat et al., doi:10.1021/acsnano.5b03857). That plane is lower than (11-20), as is seen. The gap there is unchanged within 0.4%, where luminescence suggests a fall of 0.55% (arXiv:1607.04036). That met its mark only barely, so small changes of a gap shouldn't be trusted. In GaN with 31% Sc, the steps between facing columns are 2% larger for the metals, and 15% smaller for N, than those imaged in a film that its authors modelled at that share (arXiv:2312.08645).", "wall_energy_mJ_per_m2": {"r²SCAN+rVV10": 288, "r²SCAN": 274, "PBEsol": 278, "LDA": 296, "HSE06": 274}, "mean_barrier_of_the_three_steps_in_both_directions_mJ_per_m2": {"r²SCAN+rVV10": 600, "r²SCAN": 598, "PBEsol": 552, "LDA": 579, "HSE06": 595}, "agreement": "The methods agree on the sign of the wall's energy, and span 7% of the largest value. The methods agree on the sign of the mean barrier to one step of the wall, and span 8% of the largest value.", "frame": "The wall lies in the xy plane, with the domain A above it and B below, and a step moves it upwards, so that B grows. From the non-polar parent, A's cations are shifted against its anions towards +x, and B's towards −x, and at a 90° wall both towards +z as well. A row is a line of atoms along x.", "steps": [{"band": 1, "cations_in_the_rows_that_reverse": {"Ga": 4, "Al": 8}, "barrier_upwards_and_downwards_eV": {"r²SCAN+rVV10": [3.486, 3.493], "r²SCAN": [3.486, 3.495], "PBEsol": [3.228, 3.23], "LDA": [3.342, 3.342], "HSE06": [3.462, 3.473]}}, {"band": 2, "cations_in_the_rows_that_reverse": {"Al": 8, "Ga": 4}, "barrier_upwards_and_downwards_eV": {"r²SCAN+rVV10": [3.584, 3.591], "r²SCAN": [3.585, 3.59], "PBEsol": [3.313, 3.321], "LDA": [3.427, 3.426], "HSE06": [3.554, 3.554]}}, {"band": 3, "cations_in_the_rows_that_reverse": {"Ga": 4, "Al": 8}, "barrier_upwards_and_downwards_eV": {"r²SCAN+rVV10": [3.553, 3.558], "r²SCAN": [3.551, 3.558], "PBEsol": [3.287, 3.289], "LDA": [3.393, 3.404], "HSE06": [3.516, 3.526]}}], "in_r²SCAN+rVV10": {"lattice_Å": {"a": 3.126, "c": 5.049}, "shift_between_the_domains_as_a_share_of_the_pure_host's": 1.035, "wall's_area_in_the_cell_Å2": 94.7, "pure_host's_wall_energy_mJ_per_m2": 257, "bonds_and_charges": {"about": "An ion's neighbours are the counter-ions within 1.27 times the mean of its three shortest bonds.", "in_a_single_domain": {"Al": {"ions_by_number_of_neighbours": {"4": 72}, "shortest_mean_longest_bond_Å": [1.876, 1.89, 1.911], "least_and_most_Bader_charge": [2.5, 2.5]}, "N": {"least_and_most_Bader_charge": [-2.5, -1.69]}, "Ga": {"ions_by_number_of_neighbours": {"4": 36}, "shortest_mean_longest_bond_Å": [1.925, 1.943, 1.959], "least_and_most_Bader_charge": [1.65, 1.67]}}, "within_2.9_Å_of_the_walls": {"Al": {"ions_by_number_of_neighbours": {"4": 32}, "shortest_mean_longest_bond_Å": [1.859, 1.883, 1.925], "least_and_most_Bader_charge": [2.5, 2.51]}, "N": {"least_and_most_Bader_charge": [-2.49, -1.88]}, "Ga": {"ions_by_number_of_neighbours": {"4": 16}, "shortest_mean_longest_bond_Å": [1.91, 1.939, 2.0], "least_and_most_Bader_charge": [1.65, 1.68]}}}}, "gap_on_the_k-mesh,_which_misses_Γ,_in_a_single_domain_and_with_the_walls_eV": {"r²SCAN+rVV10": [4.7, 4.61], "HSE06": [5.53, 5.44]}, "structure_in_r²SCAN+rVV10": {"about": "The atoms within 2.9 Å of the plane where the domains were joined, in Å.", "cell": [[10.098, 0.0, 0.0], [0.0, 9.379, 0.0], [0.004, 1.562, 24.438]], "atoms": ["Ga -0.357 6.239 -1.826", "N 2.796 6.208 -1.848", "Al -0.357 0.010 -1.816", "N 2.809 0.043 -1.806", "Al -0.347 3.124 -1.807", "N 2.794 3.121 -1.780", "Al 4.692 6.248 -1.826", "N 7.799 6.209 -1.858", "Al 4.695 0.000 -1.796", "N 7.858 0.004 -1.868", "Al 4.679 3.122 -1.802", "N 7.871 3.163 -1.803", "Ga 2.195 7.810 -0.962", "N 0.201 7.844 -0.933", "Al 2.170 1.573 -0.940", "N 0.249 1.562 -0.960", "Al 2.187 4.680 -0.943", "N 0.275 4.656 -0.936", "Ga 7.231 7.809 -0.968", "N 5.231 7.805 -0.932", "Ga 7.243 1.570 -0.946", "N 5.254 1.567 -0.930", "Al 7.214 4.686 -0.956", "N 5.300 4.687 -0.986", "Al 0.320 7.814 0.945", "N 2.221 7.812 0.969", "Al 0.323 1.566 0.932", "N 2.235 1.600 0.943", "Al 0.345 4.682 0.945", "N 2.267 4.653 0.942", "Al 5.389 7.814 0.944", "N 7.298 7.843 0.966", "Al 5.390 1.565 0.952", "N 7.302 1.565 1.000", "Ga 5.370 4.683 0.958", "N 7.355 4.658 0.913", "Ga 2.877 9.393 1.817", "N -0.288 9.382 1.771", "Al 2.872 3.120 1.819", "N -0.289 3.126 1.780", "Ga 2.867 6.240 1.844", "N -0.215 6.244 1.827", "Al 7.923 9.382 1.818", "N 4.807 9.376 1.778", "Al 7.922 3.128 1.817", "N 4.758 3.087 1.845", "Ga 7.931 6.245 1.832", "N 4.812 6.288 1.861"]}, "run_times": ["r²SCAN+rVV10 relaxation of the unit cell, with starts or steps proposed by the learned potential PET-MAD, and its Berry phases (4 atoms): 26 s on 8 vCPUs (AMD EPYC).", "r²SCAN+rVV10 relaxations and elastic bands of a clean wall in the DFT code, with starts or steps proposed by the learned potential PET-MAD (36 atoms): 259 s on 8 vCPUs (AMD EPYC).", "r²SCAN+rVV10 single points, with a search for lower electronic states (36 atoms): 39 s on 8 vCPUs (AMD EPYC).", "r²SCAN+rVV10 relaxations of the alloy's two single domains, in the DFT code, with starts or steps proposed by the learned potential PET-MAD (216 atoms): 199 s on 16 vCPUs (AMD EPYC).", "r²SCAN+rVV10 relaxations of the alloy with the wall at one place, in the DFT code, with starts or steps proposed by the learned potential PET-MAD, 5 runs (216 atoms): 161 to 203 s each on 16 vCPUs (AMD EPYC).", "r²SCAN+rVV10 elastic bands of one step of the wall, in the DFT code, with starts or steps proposed by the learned potential PET-MAD, 3 runs (216 atoms): 778 to 880 s each on 16 vCPUs (AMD EPYC).", "r²SCAN+rVV10 single points, with a search for lower electronic states (216 atoms): 349 s on 16 vCPUs (AMD EPYC).", "r²SCAN relaxation of the unit cell, with starts or steps proposed by the learned potential PET-MAD, and its Berry phases (4 atoms): 22 s on 8 vCPUs (AMD EPYC).", "r²SCAN single points, with a search for lower electronic states (216 atoms): 333 s on 16 vCPUs (AMD EPYC).", "PBEsol relaxation of the unit cell, with starts or steps proposed by the learned potential PET-MAD, and its Berry phases (4 atoms): 20 s on 8 vCPUs (AMD EPYC).", "PBEsol single points, with a search for lower electronic states (216 atoms): 548 s on 16 vCPUs (Intel Xeon).", "LDA relaxation of the unit cell, with starts or steps proposed by the learned potential PET-MAD, and its Berry phases (4 atoms): 17 s on 8 vCPUs (AMD EPYC).", "LDA single points, with a search for lower electronic states (216 atoms): 250 s on 16 vCPUs (AMD EPYC).", "HSE06 relaxation of the unit cell, with starts or steps proposed by the learned potential PET-MAD (4 atoms): 19 s on 8 vCPUs (AMD EPYC).", "HSE06 single points, with a search for lower electronic states (216 atoms): 133 s on one H200."]}